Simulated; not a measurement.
{"material": "amorphous Ti₁O₁.₂₂N₀.₅₂ on Ge", "family": "amorphous insulators on silicon, germanium and other cubic channels", "design": {"channel": "Ge", "host": "Ti", "guest": null, "share": 0.5, "nitrogen": 0.3}, "what": "one periodic stack of amorphous Ti₁O₁.₂₂N₀.₅₂ and Ge(001), with two interfaces", "formula": "Ti49Ge88N30O69", "method": "A stack is periodic, with two abrupt interfaces on Ge(001), and has no native oxide, interlayer, hydrogen or fixed charge. The insulator has just enough extra anions to take the electrons of the faces' cut bonds. The insulator was melted and quenched between the faces by the learned potential PET-MAD, with every mass set to 25 u, under restraints that keep the channel whole, its back bonds free of anions, the anions apart and the film unpolarised. Then r²SCAN relaxed it for up to about eight steps at one k-point, with the channel's inner planes held, and lined up the two sides by the potentials at their atoms. The insulator's edges are medians over 6 cells of the glass alone, which PET-MAD quenched and r²SCAN relaxed. They are from PBE0 with 1/ε∞ of exact exchange, in one snapshot of PET-MAD's zero-point and 300 K vibrations. The channel's edges are HSE06's at r²SCAN's lattice, with the valence edge raised as spin–orbit coupling raises r²SCAN's. The code is our DFT code, but for the channel's lattice and spin–orbit shift and the glass's ε∞, which are VASP's.", "check_against_measurements": {"summary": "This method failed its check, against internal photoemission from one group on 12 channels and photoemission from seven groups on silicon. Between channels, a change in the insulator's conduction edge over the channel's valence edge was 0.68 eV off (root mean square), where 0.5 was allowed and predicting no change gives 0.70. A change of insulator was 0.69 eV off for electrons, against 0.64, and 0.87 for holes, against 0.92. Without silica, both were about twice as far off as predicting no change. Against internal photoemission, the conduction edges of insulators other than silica lay 0.5 eV too low on silicon, on average, and 0.5 eV too high on germanium. Barriers for holes were 0.7 eV too high on average, and Al₂O₃'s and HfO₂'s on silicon 0.9 to 2.3 eV too high. Nine of the alloy channels weren't compared, SiGe among them. The channel's gap, which the barrier for electrons subtracts, is unchecked, as are the density, the permittivity and the bonds.", "properties": {}}, "caveats": ["The potential feels no long-range field, and it sets where the ions near the interface end up, and so the interface's dipole. Melting eight pairs again in r²SCAN moved their mean barriers by up to 0.7 eV, and the standard errors leave that out.", "A stack has a gap if r²SCAN gives it over 0.3 eV at its one k-point. The others are averaged in, and the mean is unsound if they are the majority.", "By our own rule, a cell is partly crystallised if its cations' strongest Bragg peak is over half a perfect crystal's. Glassy ones have 0.15 to 0.4 of it, and some lie between.", "The hybrid's gaps of these glasses can miss those of real films by about 2 eV either way. Silica's is 9.9 eV against a measured 8.9 (Afanas'ev and Stesmans, 2000)."], "this_stack": {"electron_barrier_ev": 0.828, "hole_barrier_ev": 1.639, "r2scan_gap_at_one_k_point_ev": 0.227}, "mean_of_all_stacks": {"electron_barrier_ev": 0.799, "hole_barrier_ev": 1.669, "percent_with_a_gap": 90.0}, "partly_crystallised": false, "strongest_bragg_peak_of_the_cations": 0.245, "mean_atom_of_the_channel_faces": {"bonds_to_insulator_anions": 1.875, "bonds_to_insulator_cations": 0.0, "bonds_along_the_face": 0.125, "share_with_under_four_bonds": 0.0}, "largest_force_left_ev_angstrom": 0.12, "quench_ps": 14.1, "structure_from_learned_potential": {"lattice_angstrom": [[11.361, 0.0, 0.0], [0.0, 11.361, 0.0], [0.0, 0.0, 30.706]], "sites_fractional": [["Ge", 0.943, 0.9646, 0.4632], ["Ge", 0.2721, 0.2319, 0.4639], ["Ge", 0.0342, 0.5069, 0.4684], ["Ge", 0.2266, 0.7222, 0.4628], ["Ge", 0.545, 0.0188, 0.4489], ["Ge", 0.6716, 0.2029, 0.4577], ["Ge", 0.5457, 0.5478, 0.4726], ["Ge", 0.739, 0.7591, 0.4594], ["Ge", 0.1351, 0.3644, 0.4202], ["Ge", 0.3814, 0.1164, 0.412], ["Ge", 0.1145, 0.8724, 0.4207], ["Ge", 0.3757, 0.6119, 0.4197], ["Ge", 0.6199, 0.3854, 0.4184], ["Ge", 0.8599, 0.1286, 0.4199], ["Ge", 0.6347, 0.8701, 0.4041], ["Ge", 0.8755, 0.6161, 0.4223], ["Ge", 0.9984, 0.2485, 0.3739], ["Ge", 0.2433, 0.9937, 0.3714], ["Ge", 0.996, 0.7449, 0.3726], ["Ge", 0.2508, 0.4934, 0.3712], ["Ge", 0.4988, 0.256, 0.3695], ["Ge", 0.757, 0.0067, 0.3662], ["Ge", 0.4916, 0.7428, 0.3698], ["Ge", 0.753, 0.4996, 0.3716], ["Ge", 0.125, 0.125, 0.3237], ["Ge", 0.375, 0.375, 0.3237], ["Ge", 0.125, 0.625, 0.3237], ["Ge", 0.375, 0.875, 0.3237], ["Ge", 0.625, 0.125, 0.3237], ["Ge", 0.875, 0.375, 0.3237], ["Ge", 0.625, 0.625, 0.3237], ["Ge", 0.875, 0.875, 0.3237], ["Ge", 0.0, 0.0, 0.2775], ["Ge", 0.25, 0.25, 0.2775], ["Ge", 0.0, 0.5, 0.2775], ["Ge", 0.25, 0.75, 0.2775], ["Ge", 0.5, 0.0, 0.2775], ["Ge", 0.75, 0.25, 0.2775], ["Ge", 0.5, 0.5, 0.2775], ["Ge", 0.75, 0.75, 0.2775], ["Ge", 0.125, 0.375, 0.2312], ["Ge", 0.375, 0.125, 0.2312], ["Ge", 0.125, 0.875, 0.2312], ["Ge", 0.375, 0.625, 0.2312], ["Ge", 0.625, 0.375, 0.2312], ["Ge", 0.875, 0.125, 0.2312], ["Ge", 0.625, 0.875, 0.2312], ["Ge", 0.875, 0.625, 0.2312], ["Ge", 0.0, 0.25, 0.185], ["Ge", 0.25, 0.0, 0.185], ["Ge", 0.0, 0.75, 0.185], ["Ge", 0.25, 0.5, 0.185], ["Ge", 0.5, 0.25, 0.185], ["Ge", 0.75, 0.0, 0.185], ["Ge", 0.5, 0.75, 0.185], ["Ge", 0.75, 0.5, 0.185], ["Ge", 0.125, 0.125, 0.1387], ["Ge", 0.375, 0.375, 0.1387], ["Ge", 0.125, 0.625, 0.1387], ["Ge", 0.375, 0.875, 0.1387], ["Ge", 0.625, 0.125, 0.1387], ["Ge", 0.875, 0.375, 0.1387], ["Ge", 0.625, 0.625, 0.1387], ["Ge", 0.875, 0.875, 0.1387], ["Ge", 0.0036, 0.9974, 0.0887], ["Ge", 0.2562, 0.2413, 0.0923], ["Ge", 0.0003, 0.5031, 0.0914], ["Ge", 0.253, 0.7451, 0.092], ["Ge", 0.5011, 0.9995, 0.0886], ["Ge", 0.761, 0.2371, 0.091], ["Ge", 0.5062, 0.5007, 0.091], ["Ge", 0.7488, 0.745, 0.0891], ["Ge", 0.1384, 0.3777, 0.0506], ["Ge", 0.3707, 0.1183, 0.0399], ["Ge", 0.1308, 0.8653, 0.0443], ["Ge", 0.3833, 0.6327, 0.044], ["Ge", 0.6348, 0.3642, 0.0489], ["Ge", 0.881, 0.1152, 0.0366], ["Ge", 0.6161, 0.8636, 0.0408], ["Ge", 0.8707, 0.6146, 0.0405], ["Ge", 0.0049, 0.2786, 0.0006], ["Ge", 0.2662, 0.9645, 0.9921], ["Ge", 0.9903, 0.7541, 0.9967], ["Ge", 0.2899, 0.4727, 0.003], ["Ge", 0.4956, 0.266, 0.0005], ["Ge", 0.7642, 0.9554, 0.9914], ["Ge", 0.4649, 0.7744, 0.9859], ["Ge", 0.7699, 0.4546, 0.9949], ["O", 0.1872, 0.5956, 0.6754], ["N", 0.5343, 0.6824, 0.9422], ["O", 0.7895, 0.2852, 0.8075], ["Ti", 0.3334, 0.2113, 0.6964], ["Ti", 0.4265, 0.6637, 0.8804], ["N", 0.9056, 0.4044, 0.8722], ["O", 0.5407, 0.4815, 0.5255], ["O", 0.6501, 0.0274, 0.8504], ["O", 0.1576, 0.8841, 0.5314], ["O", 0.6309, 0.2474, 0.6024], ["Ti", 0.6644, 0.7956, 0.9054], ["O", 0.6871, 0.1124, 0.7643], ["Ti", 0.9878, 0.9957, 0.7801], ["O", 0.5065, 0.6556, 0.7146], ["Ti", 0.3972, 0.0319, 0.6006], ["O", 0.4676, 0.0688, 0.9016], ["Ti", 0.7749, 0.5073, 0.8908], ["N", 0.3173, 0.0915, 0.6543], ["O", 0.3104, 0.2377, 0.7606], ["O", 0.9675, 0.9245, 0.8953], ["N", 0.6969, 0.9545, 0.9345], ["N", 0.1375, 0.0812, 0.7797], ["O", 0.299, 0.2726, 0.8904], ["O", 0.8736, 0.3098, 0.5672], ["O", 0.002, 0.64, 0.8638], ["Ti", 0.483, 0.2914, 0.5422], ["N", 0.823, 0.8761, 0.4876], ["N", 0.78, 0.6669, 0.9098], ["Ti", 0.1251, 0.051, 0.5386], ["O", 0.9497, 0.669, 0.5751], ["O", 0.2111, 0.5349, 0.9586], ["O", 0.8767, 0.8524, 0.9771], ["O", 0.6083, 0.9027, 0.7167], ["N", 0.3652, 0.8268, 0.6659], ["O", 0.0546, 0.3219, 0.8079], ["Ti", 0.9245, 0.7467, 0.896], ["O", 0.3898, 0.9974, 0.8203], ["Ti", 0.8205, 0.9954, 0.8697], ["O", 0.9703, 0.0371, 0.514], ["O", 0.427, 0.1516, 0.563], ["N", 0.7513, 0.0721, 0.5737], ["O", 0.4125, 0.6515, 0.8216], ["N", 0.4223, 0.4002, 0.9782], ["O", 0.1994, 0.1162, 0.4919], ["N", 0.6902, 0.4591, 0.9424], ["O", 0.363, 0.4835, 0.7386], ["Ti", 0.4257, 0.351, 0.8645], ["N", 0.0353, 0.7089, 0.9423], ["Ti", 0.1128, 0.7278, 0.7659], ["O", 0.8976, 0.7763, 0.6574], ["O", 0.0236, 0.4471, 0.5225], ["O", 0.146, 0.5833, 0.7995], ["Ti", 0.6821, 0.0961, 0.6337], ["Ti", 0.3958, 0.9495, 0.8772], ["O", 0.2749, 0.6994, 0.7486], ["Ti", 0.1166, 0.4361, 0.6632], ["N", 0.3615, 0.4186, 0.8165], ["O", 0.5205, 0.6867, 0.574], ["O", 0.5356, 0.2532, 0.8354], ["Ti", 0.1436, 0.6078, 0.9131], ["Ti", 0.9468, 0.9316, 0.6455], ["O", 0.3911, 0.58, 0.6434], ["Ti", 0.1479, 0.3027, 0.9014], ["O", 0.0549, 0.1725, 0.8826], ["Ti", 0.6445, 0.3518, 0.6964], ["Ti", 0.4814, 0.8027, 0.5233], ["O", 0.4499, 0.1036, 0.7275], ["N", 0.1202, 0.6293, 0.4898], ["N", 0.8011, 0.998, 0.6633], ["Ti", 0.2235, 0.9188, 0.6807], ["O", 0.9976, 0.6568, 0.7329], ["Ti", 0.8016, 0.7022, 0.6036], ["Ti", 0.5311, 0.5102, 0.946], ["O", 0.8625, 0.936, 0.7398], ["O", 0.1515, 0.0273, 0.958], ["O", 0.0431, 0.2955, 0.6399], ["O", 0.9028, 0.4954, 0.7859], ["N", 0.7148, 0.8249, 0.5753], ["Ti", 0.0809, 0.5935, 0.5561], ["O", 0.2216, 0.009, 0.5919], ["Ti", 0.8967, 0.2359, 0.8555], ["Ti", 0.8209, 0.9397, 0.5508], ["O", 0.7533, 0.7005, 0.729], ["O", 0.2151, 0.6734, 0.5687], ["N", 0.6314, 0.251, 0.5122], ["Ti", 0.1019, 0.0169, 0.9027], ["Ti", 0.0906, 0.2239, 0.7559], ["N", 0.4096, 0.8773, 0.5745], ["O", 0.1105, 0.8211, 0.7105], ["Ti", 0.308, 0.5696, 0.7889], ["N", 0.6055, 0.6953, 0.484], ["O", 0.0758, 0.0262, 0.6606], ["Ti", 0.7357, 0.23, 0.5603], ["N", 0.7206, 0.2092, 0.6818], ["Ti", 0.0262, 0.3302, 0.5791], ["O", 0.9487, 0.9308, 0.588], ["Ti", 0.7976, 0.1035, 0.7207], ["Ti", 0.6472, 0.6085, 0.6944], ["Ti", 0.7436, 0.4316, 0.7873], ["O", 0.6999, 0.5089, 0.8363], ["O", 0.9461, 0.1552, 0.7402], ["N", 0.7618, 0.466, 0.7194], ["N", 0.4728, 0.4983, 0.8902], ["O", 0.1113, 0.2828, 0.9571], ["Ti", 0.4257, 0.4281, 0.6483], ["O", 0.729, 0.568, 0.5819], ["Ti", 0.0174, 0.4672, 0.8328], ["Ti", 0.4287, 0.3586, 0.7669], ["N", 0.3675, 0.8793, 0.9589], ["Ti", 0.3113, 0.0614, 0.7745], ["O", 0.2291, 0.9573, 0.8791], ["O", 0.5281, 0.9417, 0.4985], ["O", 0.5093, 0.8174, 0.8755], ["O", 0.4537, 0.3991, 0.5902], ["Ti", 0.1523, 0.1516, 0.635], ["N", 0.5984, 0.4736, 0.6543], ["O", 0.3495, 0.7641, 0.496], ["O", 0.5965, 0.3724, 0.76], ["N", 0.7732, 0.1695, 0.886], ["O", 0.0496, 0.4001, 0.7192], ["O", 0.272, 0.6857, 0.8917], ["N", 0.3029, 0.9491, 0.7311], ["O", 0.129, 0.8099, 0.6314], ["Ti", 0.5738, 0.8225, 0.6127], ["O", 0.7768, 0.8368, 0.8619], ["O", 0.1362, 0.4571, 0.8808], ["O", 0.5867, 0.2, 0.959], ["N", 0.6678, 0.7251, 0.6491], ["N", 0.9003, 0.0657, 0.8241], ["O", 0.0508, 0.8485, 0.7959], ["Ti", 0.5737, 0.5401, 0.5858], ["O", 0.4708, 0.3112, 0.6934], ["O", 0.167, 0.2022, 0.7006], ["Ti", 0.4663, 0.9625, 0.6985], ["Ti", 0.6682, 0.1633, 0.8199], ["O", 0.2723, 0.355, 0.6576], ["Ti", 0.3572, 0.6755, 0.692], ["O", 0.1072, 0.4725, 0.5983], ["O", 0.3747, 0.3081, 0.4973], ["Ti", 0.6254, 0.0999, 0.9149], ["Ti", 0.7563, 0.8432, 0.7056], ["O", 0.8958, 0.372, 0.9772], ["N", 0.1122, 0.1924, 0.5732], ["Ti", 0.0595, 0.696, 0.6713], ["Ti", 0.9258, 0.5078, 0.7236], ["O", 0.9732, 0.5461, 0.6635], ["Ti", 0.2323, 0.8297, 0.5793], ["N", 0.5435, 0.9921, 0.6361]]}, "structure_after_r2scan": {"lattice_angstrom": [[11.361, 0.0, 0.0], [0.0, 11.361, 0.0], [0.0, 0.0, 30.706]], "sites_fractional": [["Ge", 0.9379, 0.969, 0.4651], ["Ge", 0.27, 0.2389, 0.4654], ["Ge", 0.034, 0.5145, 0.4699], ["Ge", 0.2255, 0.7287, 0.465], ["Ge", 0.542, 0.0207, 0.4514], ["Ge", 0.6657, 0.2055, 0.4587], ["Ge", 0.5486, 0.5526, 0.4755], ["Ge", 0.7356, 0.7646, 0.4623], ["Ge", 0.1327, 0.3689, 0.4214], ["Ge", 0.3788, 0.119, 0.4142], ["Ge", 0.1129, 0.8771, 0.4217], ["Ge", 0.3764, 0.6176, 0.421], ["Ge", 0.6206, 0.3892, 0.4187], ["Ge", 0.8575, 0.1325, 0.4201], ["Ge", 0.6305, 0.8729, 0.4058], ["Ge", 0.8731, 0.621, 0.424], ["Ge", 0.9985, 0.2495, 0.374], ["Ge", 0.2432, 0.9958, 0.372], ["Ge", 0.9965, 0.7463, 0.3736], ["Ge", 0.2524, 0.496, 0.3726], ["Ge", 0.4992, 0.2561, 0.3707], ["Ge", 0.7559, 0.0058, 0.3673], ["Ge", 0.4926, 0.7435, 0.3702], ["Ge", 0.7541, 0.5024, 0.3721], ["Ge", 0.125, 0.125, 0.3237], ["Ge", 0.375, 0.375, 0.3237], ["Ge", 0.125, 0.625, 0.3237], ["Ge", 0.375, 0.875, 0.3237], ["Ge", 0.625, 0.125, 0.3237], ["Ge", 0.875, 0.375, 0.3237], ["Ge", 0.625, 0.625, 0.3237], ["Ge", 0.875, 0.875, 0.3237], ["Ge", 0.0, 0.0, 0.2775], ["Ge", 0.25, 0.25, 0.2775], ["Ge", 0.0, 0.5, 0.2775], ["Ge", 0.25, 0.75, 0.2775], ["Ge", 0.5, 0.0, 0.2775], ["Ge", 0.75, 0.25, 0.2775], ["Ge", 0.5, 0.5, 0.2775], ["Ge", 0.75, 0.75, 0.2775], ["Ge", 0.125, 0.375, 0.2312], ["Ge", 0.375, 0.125, 0.2312], ["Ge", 0.125, 0.875, 0.2312], ["Ge", 0.375, 0.625, 0.2312], ["Ge", 0.625, 0.375, 0.2312], ["Ge", 0.875, 0.125, 0.2312], ["Ge", 0.625, 0.875, 0.2312], ["Ge", 0.875, 0.625, 0.2312], ["Ge", 0.0, 0.25, 0.185], ["Ge", 0.25, 0.0, 0.185], ["Ge", 0.0, 0.75, 0.185], ["Ge", 0.25, 0.5, 0.185], ["Ge", 0.5, 0.25, 0.185], ["Ge", 0.75, 0.0, 0.185], ["Ge", 0.5, 0.75, 0.185], ["Ge", 0.75, 0.5, 0.185], ["Ge", 0.125, 0.125, 0.1387], ["Ge", 0.375, 0.375, 0.1387], ["Ge", 0.125, 0.625, 0.1387], ["Ge", 0.375, 0.875, 0.1387], ["Ge", 0.625, 0.125, 0.1387], ["Ge", 0.875, 0.375, 0.1387], ["Ge", 0.625, 0.625, 0.1387], ["Ge", 0.875, 0.875, 0.1387], ["Ge", 0.9994, 0.0002, 0.0897], ["Ge", 0.2542, 0.2432, 0.0939], ["Ge", 0.9987, 0.5053, 0.092], ["Ge", 0.249, 0.7493, 0.0935], ["Ge", 0.4983, 0.0024, 0.0896], ["Ge", 0.7589, 0.2423, 0.0918], ["Ge", 0.505, 0.5027, 0.0929], ["Ge", 0.7472, 0.7474, 0.0901], ["Ge", 0.1379, 0.3793, 0.0524], ["Ge", 0.3678, 0.1245, 0.0411], ["Ge", 0.1253, 0.869, 0.0459], ["Ge", 0.3832, 0.6365, 0.0481], ["Ge", 0.6338, 0.3724, 0.0501], ["Ge", 0.8781, 0.1223, 0.0378], ["Ge", 0.6134, 0.8668, 0.0429], ["Ge", 0.8703, 0.621, 0.0413], ["Ge", 0.0016, 0.2856, 0.003], ["Ge", 0.258, 0.9734, 0.9967], ["Ge", 0.9862, 0.762, 0.9974], ["Ge", 0.2921, 0.4777, 0.0088], ["Ge", 0.4932, 0.2745, 0.004], ["Ge", 0.7593, 0.9655, 0.9962], ["Ge", 0.4595, 0.7789, 0.9913], ["Ge", 0.7654, 0.4678, 0.9961], ["O", 0.1717, 0.609, 0.6801], ["N", 0.523, 0.689, 0.946], ["O", 0.7724, 0.3004, 0.8118], ["Ti", 0.3184, 0.2278, 0.697], ["Ti", 0.4183, 0.6785, 0.8848], ["N", 0.901, 0.4086, 0.8761], ["O", 0.5453, 0.4848, 0.5283], ["O", 0.6393, 0.0429, 0.8553], ["O", 0.1542, 0.8927, 0.5326], ["O", 0.6282, 0.2697, 0.6011], ["Ti", 0.6513, 0.8156, 0.9099], ["O", 0.673, 0.1273, 0.7669], ["Ti", 0.9753, 0.014, 0.7805], ["O", 0.4954, 0.6693, 0.7183], ["Ti", 0.3893, 0.0433, 0.602], ["O", 0.4574, 0.079, 0.9071], ["Ti", 0.7856, 0.5342, 0.8899], ["N", 0.3052, 0.1015, 0.6568], ["O", 0.2886, 0.2625, 0.7603], ["O", 0.957, 0.94, 0.8983], ["N", 0.6872, 0.9663, 0.9405], ["N", 0.1224, 0.1036, 0.7825], ["O", 0.2836, 0.2937, 0.8929], ["O", 0.8686, 0.3209, 0.5665], ["O", 0.9236, 0.6332, 0.8644], ["Ti", 0.4794, 0.3044, 0.5435], ["N", 0.8207, 0.8806, 0.4905], ["N", 0.7653, 0.698, 0.9222], ["Ti", 0.12, 0.0585, 0.5395], ["O", 0.9493, 0.6852, 0.578], ["O", 0.2041, 0.5466, 0.968], ["O", 0.8807, 0.8734, 0.9841], ["O", 0.5892, 0.9192, 0.7206], ["N", 0.3551, 0.8417, 0.6732], ["O", 0.0494, 0.3413, 0.8105], ["Ti", 0.8988, 0.7623, 0.8979], ["O", 0.3837, 0.0284, 0.8212], ["Ti", 0.8127, 0.0093, 0.8713], ["O", 0.9646, 0.045, 0.5156], ["O", 0.4221, 0.1661, 0.5673], ["N", 0.7431, 0.0836, 0.5754], ["O", 0.3947, 0.6693, 0.8258], ["N", 0.4229, 0.4106, 0.9819], ["O", 0.1971, 0.1247, 0.4942], ["N", 0.6944, 0.4806, 0.9423], ["O", 0.3411, 0.5129, 0.741], ["Ti", 0.4133, 0.3662, 0.8663], ["N", 0.0247, 0.7165, 0.9419], ["Ti", 0.0944, 0.7462, 0.7688], ["O", 0.8893, 0.7941, 0.6603], ["O", 0.0233, 0.4563, 0.5244], ["O", 0.1261, 0.6081, 0.8072], ["Ti", 0.6696, 0.1135, 0.6349], ["Ti", 0.3895, 0.969, 0.8756], ["O", 0.256, 0.718, 0.7538], ["Ti", 0.101, 0.4499, 0.6631], ["N", 0.3501, 0.4345, 0.8177], ["O", 0.5212, 0.696, 0.5784], ["O", 0.5311, 0.2666, 0.8445], ["Ti", 0.1455, 0.6162, 0.9219], ["Ti", 0.9293, 0.9503, 0.6476], ["O", 0.3722, 0.5968, 0.6475], ["Ti", 0.131, 0.321, 0.9016], ["O", 0.0469, 0.1832, 0.8847], ["Ti", 0.6279, 0.3701, 0.6978], ["Ti", 0.4789, 0.8071, 0.526], ["O", 0.4303, 0.1244, 0.7301], ["N", 0.1202, 0.6357, 0.4921], ["N", 0.785, 0.018, 0.6656], ["Ti", 0.2105, 0.933, 0.6827], ["O", 0.9841, 0.6689, 0.7358], ["Ti", 0.8042, 0.7143, 0.6066], ["Ti", 0.5294, 0.5192, 0.9471], ["O", 0.8457, 0.9567, 0.7413], ["O", 0.1445, 0.0352, 0.9609], ["O", 0.0323, 0.3076, 0.6397], ["O", 0.8881, 0.5024, 0.7869], ["N", 0.7158, 0.8349, 0.5785], ["Ti", 0.0783, 0.606, 0.5576], ["O", 0.2139, 0.018, 0.5939], ["Ti", 0.888, 0.2468, 0.858], ["Ti", 0.8175, 0.9535, 0.5526], ["O", 0.7352, 0.719, 0.7337], ["O", 0.2101, 0.6825, 0.5725], ["N", 0.6223, 0.255, 0.5126], ["Ti", 0.0953, 0.0284, 0.9053], ["Ti", 0.0789, 0.243, 0.7559], ["N", 0.4049, 0.8847, 0.578], ["O", 0.0935, 0.8392, 0.7133], ["Ti", 0.2894, 0.5899, 0.794], ["N", 0.6054, 0.6997, 0.4896], ["O", 0.0618, 0.0389, 0.6623], ["Ti", 0.7305, 0.2411, 0.5597], ["N", 0.6973, 0.2238, 0.6839], ["Ti", 0.0203, 0.3415, 0.5782], ["O", 0.9433, 0.9434, 0.5901], ["Ti", 0.7829, 0.1202, 0.7228], ["Ti", 0.6344, 0.6268, 0.6967], ["Ti", 0.7288, 0.4469, 0.7897], ["O", 0.6952, 0.527, 0.8407], ["O", 0.9305, 0.1753, 0.7423], ["N", 0.7448, 0.4821, 0.722], ["N", 0.4618, 0.5107, 0.8929], ["O", 0.1015, 0.2974, 0.9577], ["Ti", 0.4087, 0.4461, 0.6484], ["O", 0.7298, 0.5797, 0.5882], ["Ti", 0.0037, 0.4828, 0.8337], ["Ti", 0.4088, 0.3848, 0.765], ["N", 0.36, 0.8833, 0.9673], ["Ti", 0.2982, 0.0852, 0.7748], ["O", 0.2243, 0.9695, 0.8815], ["O", 0.5281, 0.9459, 0.502], ["O", 0.4955, 0.8336, 0.8798], ["O", 0.4419, 0.4143, 0.5914], ["Ti", 0.1403, 0.162, 0.6357], ["N", 0.5841, 0.4921, 0.6553], ["O", 0.346, 0.7674, 0.5002], ["O", 0.5783, 0.3907, 0.7631], ["N", 0.7731, 0.1763, 0.8916], ["O", 0.0333, 0.4137, 0.7197], ["O", 0.2679, 0.7007, 0.8997], ["N", 0.2845, 0.9696, 0.7341], ["O", 0.1285, 0.821, 0.6347], ["Ti", 0.574, 0.8388, 0.6142], ["O", 0.763, 0.8503, 0.8656], ["O", 0.12, 0.4833, 0.8851], ["O", 0.5851, 0.2098, 0.9629], ["N", 0.662, 0.7493, 0.6542], ["N", 0.888, 0.0798, 0.8256], ["O", 0.0327, 0.8672, 0.7992], ["Ti", 0.5745, 0.5478, 0.5884], ["O", 0.4528, 0.3355, 0.6959], ["O", 0.1526, 0.2141, 0.7008], ["Ti", 0.4503, 0.9793, 0.6999], ["Ti", 0.6553, 0.1774, 0.8222], ["O", 0.257, 0.3725, 0.6599], ["Ti", 0.3437, 0.6876, 0.6971], ["O", 0.0979, 0.4854, 0.6002], ["O", 0.3687, 0.317, 0.4999], ["Ti", 0.6174, 0.1109, 0.918], ["Ti", 0.736, 0.8585, 0.7085], ["O", 0.8905, 0.3801, 0.9833], ["N", 0.1037, 0.2002, 0.5746], ["Ti", 0.0504, 0.7135, 0.6735], ["Ti", 0.9113, 0.5223, 0.7238], ["O", 0.9581, 0.5634, 0.6649], ["Ti", 0.2291, 0.841, 0.5808], ["N", 0.5334, 0.0079, 0.6384]]}, "definitions": "The barrier for holes is the channel's valence edge less the insulator's, and that for electrons is the insulator's conduction edge less the channel's. By our own rule, the glass's valence edge passes over one filled level for every 20 anions, which in oxides usually puts it 0.2 to 0.7 eV under the highest, and with nitrogen can put it further. Its conduction edge passes over up to as many empty levels that are spread over fewer than ten atoms.", "run_times": ["r²SCAN and HSE06 on the channel's crystal in our DFT code (8 atoms): 44 s on 16 vCPUs (Intel Xeon).", "melt, quench and vibrations of the glass with PET-MAD, 6 runs (107 atoms): 1,959 to 2,448 s each on 4 vCPUs (AMD EPYC).", "r²SCAN relaxation of the glass in our DFT code, 6 runs (107 atoms): 174 to 356 s each on 16 vCPUs (AMD EPYC).", "levels of the glass in our DFT code, once with HSE06 and twice with dielectric-dependent PBE0, 6 runs (107 atoms): 289 to 565 s each on 16 vCPUs (AMD EPYC).", "melt and quench of the insulator on the channel with PET-MAD, 10 runs (236 atoms): 527 to 1,369 s each on 16 vCPUs (AMD EPYC, Intel Xeon).", "r²SCAN relaxation of the stack in our DFT code, 10 runs (236 atoms): 321 to 758 s each on 16 vCPUs (AMD EPYC, Intel Xeon)."]}